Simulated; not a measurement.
{"formula": "Na4AgTeO6", "space_group": "C2/c", "property": "relaxed structure and formation energy", "method": {"name": "r²SCAN", "program": "dft", "known_error": "On oxides and halides in our tests, it missed measured formation enthalpies by 0.07 eV per atom and volumes by 1% on average. Its competing phases and elements may have used any of our builds. Put on one zero, their energies agreed within 0.13 meV per atom in nine of ten, but about one magnetic run in fifty ended in another state."}, "notes": ["A learned potential took the relaxation's first steps, and DFT finished it. No distortion of lower symmetry was looked for, except any that an order of spins or orbitals brings, so the crystal may be unstable against one.", "The values with spin–orbit coupling rest on a further run, with no atom moved and the spins started along c. All the others leave it out.", "The hull is built from a list of measured and predicted phases of these elements, in the same method. Most of those were relaxed by a learned potential and then loosely by DFT, which in a few left the potential's cell as it was.", "In our tests the cohesive energies of 22 transition metals missed by 0.4 eV per atom on average, and a compound carries its elements' errors in proportion.", "A label such as Na1 counts that element's sites, in the structure's order.", "The formation energy is relative to bcc Na, fcc Ag, trigonal Te and O₂ molecules.", "Our list of phases has no other structure of this formula, so none was compared.", "r²SCAN can choose the wrong magnetic order, or give one to a crystal that really has none."], "caution": "Some of these results are doubtful; see the notes after them.", "structure": {"cell": {"a": 5.664, "b": 10.002, "c": 10.751, "beta": 102.92}, "sites": [["Na", "4e", 0, 0.2331, 0.25], ["Na", "4e", 0, 0.5731, 0.25], ["Na", "8f", 0.2458, 0.4157, 0.4987], ["Ag", "4c", 0.25, 0.25, 0], ["Te", "4e", 0, 0.9075, 0.25], ["O", "8f", 0.0912, 0.2344, 0.6392], ["O", "8f", 0.1062, 0.0398, 0.1489], ["O", "8f", 0.1744, 0.3975, 0.1351]], "relaxed_in": "r²SCAN", "before_relaxation": {"source": "a guess, made by putting other elements into another crystal's structure, and relaxing or resizing it with learned potentials", "space_group": "C2/c", "cell": {"a": 5.659, "b": 10.001, "c": 10.764, "beta": 103.16}, "sites": [["Na", "4e", 0, 0.2332, 0.25], ["Na", "4e", 0, 0.5736, 0.25], ["Na", "8f", 0.2467, 0.4162, 0.4982], ["Ag", "4c", 0.25, 0.25, 0], ["Te", "4e", 0, 0.9079, 0.25], ["O", "8f", 0.0931, 0.2343, 0.6399], ["O", "8f", 0.1052, 0.0408, 0.148], ["O", "8f", 0.1726, 0.3982, 0.1346]]}}, "values": {"formation_energy_eV_per_atom": -1.459, "energy_above_hull_meV_per_atom": 0, "cohesive_energy_eV_per_atom": 3.67, "band_gap_eV": 0.74, "gap_is_direct": false, "least_direct_gap_eV": 1.56, "density_g_per_cm3": 4.74, "volume_Å3_per_atom": 12.37, "magnetic_order": "ferromagnetic", "kind_of_order_is_decided_in_this_method": false, "net_moment_μB_per_formula_unit": 1.0, "formation_energy_with_spin_orbit_eV_per_atom": -1.454, "band_gap_with_spin_orbit_eV": 0.73, "dimensions_of_bonding": 3, "is_polar": false, "nearest_neighbours_Å": {"Te–O": 1.89, "Ag–O": 2.17, "Na–O": 2.28}, "neighbours": {"Na1 and Na2": "6 O at 2.28 to 2.48 Å [NaO₆ octahedron, angles 70 to 102°]", "Na3": "6 O at 2.31 to 2.63 Å [NaO₆ octahedron, uneven bonds, angles 71 to 98°]", "Ag": "6 O (2 at 2.17, 2 at 2.18 and 2 at 2.87 Å)", "Te": "6 O (2 at 1.89, 2 at 1.98 and 2 at 1.99 Å) [TeO₆ octahedron, angles 85 to 93°]", "O1 and O3": "1 Te at 1.98 to 1.99 Å, 1 Ag at 2.17 to 2.18 Å and 4 Na at 2.38 to 2.63 Å", "O2": "1 Te at 1.89 Å, 4 Na at 2.28 to 2.36 Å and 1 Ag at 2.87 Å"}, "shortest_distances_of_other_pairs_Å": {"Na–Na": 3.14, "Ag–Te": 3.16, "Na–Ag": 3.26}, "lowest_mixture_of_other_formulas": [{"formula": "Na4TeO5", "space_group": "P-1", "share_of_atoms": 0.764, "formation_energy_eV_per_atom": -1.699, "structure_is_from": "the Materials Project"}, {"formula": "NaAg3O4", "space_group": "Pm-3n", "share_of_atoms": 0.167, "formation_energy_eV_per_atom": -0.514, "structure_is_by_analogy": true}, {"formula": "Ag6TeO6", "space_group": "R-3", "share_of_atoms": 0.045, "formation_energy_eV_per_atom": -0.48, "structure_is_by_analogy": true}, {"formula": "Na2TeO4", "space_group": "P4_122", "share_of_atoms": 0.024, "formation_energy_eV_per_atom": -1.558, "structure_is_by_analogy": true}], "energy_above_that_mixture_meV_per_atom": -16}, "notes_on_the_results": {"notes": ["Another state ties with parallel spins, which are shown by convention.", "The lowest orders that were compared lie within 1 meV per magnetic atom of each other, so in this method the crystal would order only below about 10 K, if at all, unless other pairs of spins couple more strongly.", "Through their 6 O, Na1 and Na2 each share edges with 7 Na, 2 Ag and 3 Te, and corners with 4 Na (Na–O–Na 156 to 165°) and 2 Ag. Through its 6 O, Na3 shares edges with 7 Na, 3 Ag and 2 Te, and corners with 4 Na (Na–O–Na 156 to 165°) and 2 Te. Through its 6 O, Ag shares edges with 10 Na and 2 Te, and corners with 4 Na and 2 Te. Through its 6 O, Te shares edges with 10 Na and 2 Ag, and corners with 4 Na and 2 Ag.", "The relaxed crystal is itself among the listed phases, one built by analogy with a form of Na₄CuTeO₆.", "The magnetic order is undecided, since the lowest states are too close to rank with confidence.", "The gap depends on the order: in r²SCAN and on the same k-points, another state, with opposed spins and no net moment, has a gap that is 0.05 eV wider.", "The band gap runs from the top of the valence bands at the zone-boundary point k = (0.5, 0.5, −0.5) in the majority spin to the bottom of the conduction bands at a point near k = (0.4, 0, −0.5) in the other. The least direct gap within one spin lies at a point near k = (0.32, 0.98, −0.31). Here k is in the reciprocal axes of the conventional cell.", "Without a U, the gap in r²SCAN of a compound with moments on an open d shell can be several times too narrow."]}, "run_times": {"relaxation_and_ground_state": ["The learned potential PET-MAD, first guess at the structure, which DFT may not use (24 atoms): 11 s on 4 vCPUs (AMD EPYC).", "r²SCAN single point, 16 runs (spin-polarised): from 6 s (24 atoms, 75 k-points, light settings) to 60 s (96 atoms, 20 k-points, light settings) on 16 vCPUs, summing to 6.7 min.", "r²SCAN single point (24 atoms, 75 k-points, light settings): 70 s on 4 vCPUs (Intel Xeon).", "r²SCAN relaxation (24 atoms, 75 k-points, spin-polarised, 6 steps): 24 s on 16 vCPUs (Intel Xeon).", "r²SCAN single point with band energies, 3 runs (24 atoms, spin-polarised): from 15 s (45 k-points, bands at 19 k-points) to 77 s (144 k-points, bands at 114 k-points) on 16 vCPUs (Intel Xeon), summing to 2.0 min.", "r²SCAN+SOC single point with band energies (24 atoms, 45 k-points, bands at 19 k-points): 61 s on 16 vCPUs (Intel Xeon).", "Together these used 2.8 vCPU-hours."]}}